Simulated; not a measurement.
{"material": "amorphous Fe₆₄Ta₂₀Si₁₆", "nominal_atomic_percent": {"Fe": 64.0, "Si": 16.0, "Ta": 20.0}, "how_its_cells_were_made": "The learned potential PET-OMat-S 1.0 cooled 4 melts of about 100 atoms (starting temperature 2000 to 2400 K) at 23 to 67 K/ps, with its pressure corrected to DFT's, to 45% of their starting temperature, and then to 300 K in a few ps. VASP, in r²SCAN at one k-point, with collinear spin from a ferromagnetic start, then relaxed each glass's atoms and volume at 0 K. So fast a quench leaves more disorder than a real glass has, and the composition may really crystallise or unmix.", "cell": "Number 2 of 4. One cell's values scatter about the glass's.", "atoms_in_the_cell": {"Fe": 64, "Si": 16, "Ta": 20}, "structure": {"method": "A learned potential's quench, relaxed in r²SCAN by VASP.", "cubic_cell_side_angstrom": 10.92, "positions_angstrom": {"Fe": [[1.66, 2.11, 6.82], [5.91, 7.18, 10.88], [1.47, 6.32, 5.28], [9.82, 5.24, 2.46], [3.11, 6.79, 1.15], [2.68, 0.64, 5.09], [0.1, 5.44, 9.88], [6.9, 2.43, 4.06], [0.61, 2.92, 10.61], [9.72, 3.47, 8.91], [10.58, 9.39, 2.15], [9.23, 1.77, 0.09], [8.48, 5.6, 9.4], [4.71, 1.96, 2.51], [1.27, 4.73, 1.64], [7.79, 9.99, 3.07], [0.15, 3.99, 6.26], [9.31, 3.28, 4.32], [5.33, 4.96, 10.68], [3.44, 8.74, 8.26], [0.58, 7.01, 0.77], [9.49, 0.86, 2.65], [5.73, 0.15, 3.96], [4.04, 6.69, 9.3], [10.4, 7.58, 8.95], [5.59, 3.81, 6.2], [0.35, 1.97, 4.67], [0.59, 10.72, 6.0], [4.83, 4.14, 3.93], [1.06, 0.52, 2.95], [8.71, 10.0, 0.94], [7.15, 9.8, 5.64], [10.88, 2.74, 2.08], [6.35, 3.16, 8.5], [8.61, 0.76, 4.86], [9.89, 1.83, 6.61], [7.05, 10.13, 8.12], [2.22, 10.46, 9.98], [7.43, 4.84, 3.7], [7.6, 5.56, 1.17], [6.45, 9.72, 10.84], [4.72, 10.49, 6.35], [8.13, 8.37, 9.64], [3.77, 4.19, 1.62], [2.66, 1.91, 9.34], [9.27, 7.52, 2.64], [6.83, 1.04, 10.04], [4.97, 8.97, 2.08], [5.72, 8.03, 6.55], [7.42, 3.41, 10.62], [9.23, 7.06, 0.32], [4.46, 0.14, 0.71], [10.8, 9.33, 10.45], [10.89, 7.85, 6.44], [4.1, 8.82, 10.64], [3.08, 7.83, 3.38], [1.02, 9.23, 8.12], [8.39, 1.62, 8.44], [2.42, 1.63, 0.9], [0.63, 4.46, 3.99], [0.75, 7.07, 3.13], [8.42, 3.18, 2.07], [4.11, 1.84, 7.2], [2.78, 3.9, 5.62]], "Si": [[2.82, 5.46, 3.42], [4.62, 2.03, 4.95], [2.53, 0.02, 7.55], [9.61, 4.26, 0.33], [0.25, 0.5, 0.72], [6.12, 3.77, 1.85], [6.76, 5.83, 5.72], [3.41, 0.05, 2.86], [4.79, 8.89, 4.54], [5.75, 8.37, 8.85], [1.92, 7.83, 9.95], [1.29, 9.39, 3.93], [8.81, 10.63, 9.71], [1.18, 3.71, 8.44], [7.3, 8.1, 1.52], [10.12, 5.7, 7.58]], "Ta": [[4.16, 6.25, 5.67], [6.17, 5.76, 8.25], [4.74, 2.56, 10.67], [3.87, 4.17, 8.08], [5.27, 6.3, 2.48], [1.85, 6.29, 7.76], [6.92, 1.15, 1.59], [6.74, 1.3, 6.58], [7.09, 7.71, 4.13], [8.24, 4.01, 6.79], [9.62, 9.1, 4.65], [4.77, 0.04, 8.98], [2.11, 9.32, 1.36], [0.22, 0.96, 8.87], [8.21, 7.55, 7.11], [2.43, 2.77, 3.29], [9.41, 10.13, 7.29], [9.54, 6.05, 4.93], [2.57, 8.68, 5.97], [2.55, 4.82, 10.39]]}}, "density": {"method": "The volume that VASP's r²SCAN gave after the learned potential's quench.", "known_error": "Against 31 measured amorphous metals it was 3% high on average, and its root-mean-square error in a change was 9%.", "g_per_cm3": 9.75}}